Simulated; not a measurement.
{"formula": "ZrNb2P", "space_group": "Cmcm", "property": "electric field gradients and quadrupole couplings", "method": {"name": "r²SCAN", "program": "our DFT code", "known_error": "In our tests on 74 crystals, 83 quadrupole couplings of various elements lay typically 10% from the measured ones, and within 25% four times in five, though small ones can be far off."}, "notes": ["The gradients are for atoms at rest. Vzz is the tensor's principal value of largest size. A coupling is the size of eQVzz/h, for the isotope's tabulated quadrupole moment Q (Stone, IAEA, INDC(NDS)-0833, 2021)."], "caution": "Some of these results are doubtful; see the notes after them.", "structure": {"cell": {"a": 3.536, "b": 9.983, "c": 8.027}, "sites": [["Zr", "4c", 0, 0.0416, 0.25], ["Nb", "8f", 0, 0.3497, 0.0535], ["P", "4c", 0, 0.7549, 0.25]], "relaxed_in": "r²SCAN", "starting_structure": "a calculated one from the Alexandria database"}, "values": {"sites": {"Zr": {"Vzz_1e21_V_per_m2": -4.15, "asymmetry": 0.91, "isotope": "91Zr", "quadrupole_coupling_size_MHz": 17.7, "highest_NQR_line_MHz": 4.75}, "Nb": {"Vzz_1e21_V_per_m2": 4.3, "asymmetry": 0.94, "Vzz_axis": "along a", "isotope": "93Nb", "quadrupole_coupling_size_MHz": 33.2, "highest_NQR_line_MHz": 5.12}, "P": {"Vzz_1e21_V_per_m2": 1.17, "asymmetry": 0.04}}}, "ground_state": {"method": "r²SCAN", "program": "our DFT code", "energy_above_hull_meV_per_atom": 31, "magnetic_order": "none"}, "repeats": [{"of": "a calculation of field gradients", "report": ["Electric field gradients at Nb, by VASP in r²SCAN, for the crystal at rest. Vzz is the tensor's principal value of largest size, in 10²¹ V/m², and η its asymmetry. C_Q is the size of eQVzz/h, for ⁹³Nb, which has spin 9/2 and Q = −320 mb. Every atom is held where it was in our DFT code's calculation of the field gradients.", "Nb: Vzz = +4.36 along a and η = 0.85, so ⁹³Nb has C_Q = 33.7 MHz and its highest NQR line at 5.28 MHz.", "Vzz at other sites: Zr −4.12 (with η = 0.91, so of unsure sign), P +1.24.", "In our tests in r²SCAN, gradients of over 10²¹ V/m² differed between the two codes by 2.5% in the median, and by 14% or more at one site in ten.", "The number of sites follows from the structure, which the repeat holds, so it isn't checked."]}], "notes_on_the_results": {"notes": ["By Löwdin's projections, Nb's d orbitals hold 4.38 electrons, and dxy + dx²−y² − (dxz + dyz)/2 − dz² is +0.04, with z along the axis of Vzz. These counts move charge from anions to cations, so they compare only between sites with like neighbours, and to about 0.03 electron. A positive imbalance makes Vzz more positive, but uneven p orbitals, which aren't counted, often outweigh it.", "At Zr and P, a coarser mesh of k-points may change the gradient by up to a quarter, or by 0.04 × 10²¹ V/m² where it is small.", "Where the asymmetry is near 1, Vzz's sign and axis say little."]}, "run_times": {"this_property": ["Our DFT code, r²SCAN single point with electric field gradients, 2 runs (8 atoms): 10 s (1,280 k-points) and 19 s (2,880 k-points) on 16 vCPUs (AMD EPYC).", "Our DFT code, r²SCAN single point (8 atoms, 600 k-points): 24 s on 4 vCPUs (AMD EPYC).", "Together these used 9.3 vCPU-minutes."]}}